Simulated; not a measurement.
{"formula": "Ra2MgMoO6", "space_group": "Fm-3m", "property": "lattice thermal conductivity", "of": {"temperature_K": 600}, "method": {"name": "the phonons' Boltzmann equation with three-phonon, four-phonon and isotope scattering, and wave-like tunnelling between branches, on forces from r²SCAN", "program": "The DFT code, phono3py 4.13 and FourPhonon 1.3, with our own scripts for the force constants", "known_error": "In our test of r²SCAN near 300 K on 7 crystals with such strongly damped phonons, it was typically a factor of 1.4 from the measured value, and mostly too low."}, "notes": ["The crystal is taken as perfectly ordered, and any mixing of its elements on one kind of site, as in a solid solution, would usually lower the conductivity, and greatly if their masses differ widely.", "The conductivity is a mean over directions, for the perfect lattice as it is at 0 K, whether or not that survives to this temperature.", "The force constants were fitted to the forces in 52 randomly displaced supercells, with Born charges found by perturbation theory with r²SCAN.", "The strongest bonds set the cubic forces' share, which says little of a loosely held atom.", "The carriers' medians are weighted by the heat that each mode carries, and that of the free path needn't be the product of the other two. These medians follow whichever modes still carry the heat, so more scattering can raise them.", "Branches are counted from the lowest at each wavevector.", "The phonons' mesh has 729 wavevectors, and a listed mode's share of the heat is that of all its equivalent wavevectors together. The modes nearest Γ also stand for the longer waves that the mesh misses, so their shares, and those of the lowest frequencies, depend on the mesh.", "Tunnelling between branches is in the conductivity, and is left out of the shares of the heat and of the medians.", "Ra is taken as one isotope, and the defects that radioactive decay leaves in a real crystal, which lower its conductivity, are left out.", "Wavevectors q are in the reciprocal axes of the conventional cell.", "The vibrations are calculated without spin–orbit coupling, which can shift them with such heavy atoms.", "The remaining notes are on the crystal's structure and ground state.", "Nearly all the compounds of Ra from which the hull is built are copies of like elements' compounds, so a missing competing phase is likelier than usual.", "The gap in r²SCAN is typically 20 to 30% too narrow, by our tests."], "caution": "Some of these results are doubtful; see the notes after them.", "structure": {"cell": {"a": 8.227}, "sites": [["Ra", "8c", 0.25, 0.25, 0.25], ["Mg", "4a", 0, 0, 0], ["Mo", "4b", 0.5, 0.5, 0.5], ["O", "24e", 0.2643, 0, 0]], "relaxed_in": "r²SCAN", "starting_structure": "a guess, made by putting other elements into another crystal's structure, with its cell estimated from like compounds, by learned potentials and a fit to DFT's volumes"}, "values": {"conductivity_W_per_m_K": 2.8, "isotopically_pure_conductivity_W_per_m_K": 2.8, "conductivity_in_100_nm_grains_W_per_m_K": 2.2, "frequency_below_which_heat_is_carried_in_100_nm_grains_cm-1": {"50%": 66, "90%": 329}, "percent_of_heat_by_the_lowest_three_branches_in_100_nm_grains": 69, "lattice_thermal_diffusivity_mm2_per_s": 1.0, "isochoric_heat_capacity_MJ_per_m3_K": 2.8, "heat_carriers": {"median_free_path_nm": 24, "median_speed_km_per_s": 2.7, "median_lifetime_ps": 7.7, "percent_of_heat_capacity_that_carries_half_the_heat": 0.74}, "frequency_below_which_heat_is_carried_cm-1": {"50%": 60, "90%": 287}, "percent_of_heat_by_frequency_cm-1": {"0 to 50": 40, "50 to 100": 41, "100 to 150": 2, "150 to 200": 3, "200 to 250": 2, "250 to 300": 2, "300 to 350": 2, "350 to 400": 2, "400 to 450": 3, "over 450": 3}, "percent_of_heat_by_branch": {"1": 18, "2": 29, "3": 28, "4": 1, "5": 2, "6": 4, "7 to 30": 17}, "modes_that_carry_the_most_heat": [{"branch": 3, "at": "q = (1/9, 1/9, 1/9)", "equivalent_wavevectors": 8, "frequency_cm-1": 43, "speed_km_per_s": 5.2, "lifetime_ps": 16, "percent_of_heat": 10.9}, {"branch": 2, "at": "q = (2/9, 2/9, 0)", "equivalent_wavevectors": 12, "frequency_cm-1": 42, "speed_km_per_s": 2.9, "lifetime_ps": 27, "percent_of_heat": 6.3}, {"branch": 3, "at": "q = (1/3, 1/9, 1/9)", "equivalent_wavevectors": 24, "frequency_cm-1": 72, "speed_km_per_s": 3.9, "lifetime_ps": 7.8, "percent_of_heat": 6.2}, {"branch": 2, "at": "q = (1/3, 1/9, 1/9)", "equivalent_wavevectors": 24, "frequency_cm-1": 46, "speed_km_per_s": 2.6, "lifetime_ps": 13, "percent_of_heat": 4.7}, {"branch": 1, "at": "q = (2/9, 0, 0)", "equivalent_wavevectors": 6, "frequency_cm-1": 30, "speed_km_per_s": 3.1, "lifetime_ps": 27, "percent_of_heat": 4.7}, {"branch": 2, "at": "q = (2/9, 0, 0)", "equivalent_wavevectors": 6, "frequency_cm-1": 30, "speed_km_per_s": 3.1, "lifetime_ps": 27, "percent_of_heat": 4.7}, {"branch": 3, "at": "q = (2/9, 2/9, 0)", "equivalent_wavevectors": 12, "frequency_cm-1": 65, "speed_km_per_s": 4.2, "lifetime_ps": 8.8, "percent_of_heat": 4.6}, {"branch": 2, "at": "q = (4/9, 2/9, 0)", "equivalent_wavevectors": 24, "frequency_cm-1": 60, "speed_km_per_s": 2.0, "lifetime_ps": 13, "percent_of_heat": 2.3}], "heat_capacity_weighted_anharmonic_linewidth_percent_of_frequency": 5.6, "cubic_forces_at_classical_thermal_displacements_percent_of_harmonic": 21, "four_phonon_percent_of_heat_carrying_phonons_scattering": 10, "tunnelling_percent_of_conductivity": 15}, "ground_state": {"method": "r²SCAN", "program": "dft", "energy_above_hull_meV_per_atom": 0, "magnetic_order": "none"}, "notes_on_the_results": {"notes": ["The conductivity would be 10% higher without four-phonon scattering, and unchanged in the relaxation-time approximation.", "Our own correction for the longest sound waves, which phono3py's mesh samples poorly, gives 12% of the conductivity.", "The grains' walls are taken to scatter every phonon. The conductivity in grains includes 0.42 W/(m K) of tunnelling, which was calculated again with the walls' scattering added to the modes' widths.", "Tunnelling isn't calculated again for the mean values without four-phonon scattering and with one isotope of each element, but is held at 0.42 W/(m K).", "By the fitted force constants, the lowest optical mode at Γ is 102 cm⁻¹, with 100% of its kinetic energy on Ra; and the lowest mode of the waves that double the cell, at L, is 72 cm⁻¹, moving the atoms mostly across the wavevector, with 84% of its kinetic energy on Ra and 10% on Mo. A mode can be low because its atoms are heavy, so these shares needn't show which atom is held most loosely.", "At 600 K its phonons are strongly damped. Heat then also shifts their frequencies, which is left out, and can change the value by a third or more.", "A separate calculation of its harmonic spectrum, by frozen waves, found no imaginary mode at its own wavevectors."]}, "run_times": {"this_property": ["Drawing of randomly displaced supercells: 1 s on 4 vCPUs (AMD EPYC).", "r²SCAN single point, 34 runs: from 34 s (30 atoms, 12 k-points) to 2.2 min (40 atoms, 12 k-points) on 4 vCPUs (Intel Xeon), summing to 48 min.", "r²SCAN single point, 22 runs (50 atoms): from 24 s (2×2×2 k-mesh) to 54 s (12 k-points) on 16 vCPUs, summing to 12 min.", "r²SCAN DFPT permittivity and Born charges with their ground state (10 atoms, 5×5×5 k-mesh, 6×6×6 k-mesh for the field's response in a reduced basis, 10×10×10 k-mesh for the sum of the electric susceptibility): 3.5 min on 4 vCPUs (Intel Xeon).", "phono3py and FourPhonon, phonon Boltzmann transport with three-phonon scattering and randomly sampled four-phonon processes, after a fit of force constants to given forces (10 atoms, 729 three-phonon q-points): 55 s on 16 vCPUs (AMD EPYC).", "Together these used 6.9 vCPU-hours."]}}